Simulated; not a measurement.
{"formula": "KSr2PuO6", "space_group": "P2_1/c", "property": "magnetic ordering temperature, exchange couplings and magnons", "method": {"name": "r²SCAN+U (U = 1 eV on Pu) fit to collinear orders' energies, with a classical Monte Carlo", "program": "The DFT code and UppASD 6.0.2", "known_error": "Our tests had too few crystals with such spins to give its error."}, "notes": ["These values belong to the calculated collinear order, which may well not be the real one, and another order would have others.", "The couplings are from the energies of collinear orders, with the relaxed crystal held. 17 runs were made, in cells of up to 40 atoms. The k-meshes have 16 to 36 points.", "The Curie–Weiss temperature is much rougher than an ordering temperature, and can have the wrong sign where couplings compete.", "With the same couplings, quantum spins S would have mean-field and Curie–Weiss temperatures (S + 1)/S times as large as these classical ones.", "With a U the couplings and magnons may still be too strong. Classical spins order too low, which can hide that in the temperature.", "The remaining notes are on the crystal's structure and ground state.", "With spin–orbit coupling a gap in r²SCAN+U is usually too narrow, so it needn't be nearer the real one than the gap without.", "r²SCAN+U can choose the wrong magnetic order, or give one to a crystal that really has none."], "caution": "Some of these results are doubtful; see the notes after them.", "values": {"curie_temperature_K": null}, "structure": {"cell": {"a": 5.971, "b": 6.35, "c": 10.328, "beta": 123.47}, "sites": [["K", "2a", 0, 0, 0], ["Sr", "4e", 0.2164, 0.0496, 0.7338], ["Pu", "2d", 0.5, 0, 0.5], ["O", "4e", 0.1873, 0.1621, 0.4641], ["O", "4e", 0.2462, 0.7483, 0.8988], ["O", "4e", 0.4236, 0.0924, 0.2941]], "relaxed_in": "r²SCAN+U (U = 1 eV on Pu)", "starting_structure": "a calculated one from the Alexandria database"}, "ground_state": {"method": "r²SCAN+U", "program": "dft", "energy_above_hull_meV_per_atom": 0, "magnetic_order": "ferromagnetic", "kind_of_order_is_decided_in_this_method": false}, "notes_on_the_results": {"notes": ["Because of the f moments of Pu, none of the figures below is given as a value.", "They are fitted to E = −Σ J e·e over pairs of unit vectors, so a positive J favours parallel spins. There are 6 couplings, out to 8.7 Å, which take in those of longer bonds. The fit has no separate term for one bond within that reach, at 8.72 Å, so its coupling is either missing or taken in by others. The fit misses the energies by 0.00 meV per spin, where those energies span 0.54 meV per spin. The spins are Pu 1.0 μB, by the orders' net moments. Spin–orbit coupling is left out, and the functional describes the f moments of Pu badly, so what follows may be far from the truth.", "The chief couplings in meV, each with the first atom's number of such neighbours: Pu–Pu +0.05 (2 at 5.97 Å), +0.10 (4 at 6.06 Å), +0.04 (4 at 6.20 Å), −0.02 (2 at 6.35 Å), −0.01 (2 at 8.62 Å), −0.05 (2 at 8.72 Å).", "All of one atom's couplings add up to: Pu +0.51 meV.", "In the model this order is stable against every small turn, so no spiral, canting or other order lies lower.", "In a classical Monte Carlo (UppASD) it orders at 1.2 K, against 2.0 K in mean field. In one direction the order has next to no stiffness, so the Monte Carlo's figure depends much on the shape of the sample that was simulated, and isn't given as a value. The Curie–Weiss temperature is +2.0 K for these classical spins.", "Magnons, by UppASD's linear spin-wave theory without anisotropy: their band is 2.2 meV wide, and the stiffness D of ħω = Dq² is 1.8 meV Å², the geometric mean of three principal values that run from 0.15 to 11. That is an exchange stiffness A of 0.00 pJ/m.", "The remaining notes are on the crystal's structure and ground state.", "The ground state's moments on plutonium are the spins alone, without the orbital moments that spin–orbit coupling brings. The real moments on plutonium, and their order, may be quite different, or they may vanish.", "The magnetic order is undecided, since the lowest states are too close to rank with confidence.", "The gap depends on the order: in r²SCAN+U and on the same k-points, another state, with opposed spins and no net moment, has a gap that is 0.06 eV wider."]}, "run_times": {"this_property": ["r²SCAN+U single point, 16 runs (spin-polarised): from 19 s (20 atoms, 36 k-points) to 68 s (40 atoms, 18 k-points) on 16 vCPUs, summing to 7.8 min.", "r²SCAN+U single point (20 atoms, 36 k-points, spin-polarised): 63 s on 4 vCPUs (Intel Xeon).", "UppASD, classical Heisenberg Monte Carlo temperature scan with the model's ground state and spin waves (2 spins and 16 couplings per cell, supercells of some thousands of spins): 33 s on 16 vCPUs (AMD EPYC).", "Together these used 2.3 vCPU-hours."]}}